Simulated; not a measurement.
{"formula": "Nb5VRu4", "space_group": "P4/mmm", "property": "Mössbauer parameters", "of": {"nucleus": "99Ru"}, "method": {"name": "r²SCAN", "program": "dft", "known_error": "In our tests its isomer shifts missed 11 measured ones by 0.06 mm/s on average, of a range of 1.9."}, "notes": ["The parameters are for atoms at rest. Velocities are for the γ ray of 89.4 keV. The coupling is eQVzz, for the excited level's tabulated quadrupole moment Q of +231 mb (Stone, IAEA, INDC(NDS)-0833, 2021). A site's number counts its element's sites in the structure's order.", "The hyperfine field rests on the calculated magnetic order, leaves out its orbital and dipolar parts, which can be as large, and isn't given as a value. In our tests on two oxides, with parallel spins, it was 0.9 and 2.9 times the measured one.", "The isomer shift is against Ru metal, from the density at the nucleus by a straight line that is fitted to the measured shifts of 11 sites. Four of those are complex ions, which we calculated in salts of our own choice. We haven't compared this nucleus's calculated couplings with measured ones.", "The gradients are those of the magnetic state, whose order, uneven filling of the orbitals or slight distortion can give a site a gradient or an asymmetry that the structure's symmetry forbids."], "caution": "The crystal's structure or ground state is in some doubt; see the notes after the results.", "structure": {"cell": {"a": 3.162, "c": 15.744}, "sites": [["Nb", "1a", 0, 0, 0], ["Nb", "2g", 0, 0, 0.2005], ["Nb", "2g", 0, 0, 0.4036], ["V", "1d", 0.5, 0.5, 0.5], ["Ru", "2h", 0.5, 0.5, 0.1001], ["Ru", "2h", 0.5, 0.5, 0.2979]], "relaxed_in": "r²SCAN", "starting_structure": "a calculated one from the Alexandria database"}, "values": {"sites": {"Ru1": {"isomer_shift_mm_per_s": 0.04, "quadrupole_coupling_mm_per_s": -0.08, "Vzz_1e21_V_per_m2": -1.04, "asymmetry": 0, "Vzz_axis": "along c", "contact_hyperfine_field_T": null}, "Ru2": {"isomer_shift_mm_per_s": 0.03, "quadrupole_coupling_mm_per_s": -0.2, "Vzz_1e21_V_per_m2": -2.58, "asymmetry": 0, "Vzz_axis": "along c", "contact_hyperfine_field_T": null}}, "mean_isomer_shift_mm_per_s": 0.04}, "ground_state": {"method": "r²SCAN", "program": "dft", "energy_above_hull_meV_per_atom": 71, "magnetic_order": "antiferromagnetic", "kind_of_order_is_decided_in_this_method": false}, "notes_on_the_results": {"notes": ["At Ru1 the calculation gives a contact hyperfine field of size 1.0 T.", "At Ru2 the calculation gives a contact hyperfine field of size 0.1 T.", "By Löwdin's projections, Ru1's d orbitals hold 7.31 electrons, and dxy + dx²−y² − (dxz + dyz)/2 − dz² is +0.01, with z along the axis of Vzz; Ru2's d orbitals hold 7.31 electrons, and dxy + dx²−y² − (dxz + dyz)/2 − dz² is +0.03, with z along the axis of Vzz. These counts move charge from anions to cations, so they compare only between sites with like neighbours, and to about 0.03 electron. A positive imbalance makes Vzz more positive, but uneven p orbitals, which aren't counted, often outweigh it.", "The remaining notes are on the crystal's structure and ground state.", "Started from a learned potential's guess instead, DFT relaxes the crystal into another form, with space group P4/mmm and 15.79 Å³ per atom, which is 4 meV per atom lower.", "The magnetic order is undecided, since the lowest states are too close to rank with confidence. DFT often gives a metal weak moments that the real one lacks, so this one's may not be real.", "The ground state leaves out spin–orbit coupling, which is strong on Ru, and can change or remove the moments, and with them the order and any gap."]}, "run_times": {"this_property": ["r²SCAN single point with electric field gradients, 2 runs (20 atoms, spin-polarised): 51 s (288 k-points) and 2.1 min (578 k-points) on 16 vCPUs (Intel Xeon).", "r²SCAN single point (20 atoms, 288 k-points, spin-polarised): 77 s on 16 vCPUs (Intel Xeon).", "Together these used 69 vCPU-minutes."]}}